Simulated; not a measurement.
{"formula": "SrSnO3", "space_group": "Pnma", "property": "Seebeck coefficient against doping and temperature", "of": {"carriers": "electrons"}, "method": {"name": "Boltzmann equation at a constant relaxation time, on r²SCAN's bands with spin–orbit coupling", "program": "The DFT code and BoltzTraP2 26.3.1", "known_error": "In our only tests with gaps over 1 eV in r²SCAN, on three oxides and TiCoSb, whose gaps reach 2.2 eV, it fell short of all 14 measured coefficients, typically by a third. Our checks add no k-points between the lines that a note describes, so a value can occasionally be off by several times what they show, above all where many bands cross near an edge, as in a supercell."}, "notes": ["Each mass is that of one parabolic band with as many electrons and the same conductivity or Seebeck coefficient.", "The values without an axis are for grains of all orientations side by side.", "While one sign of carrier conducts, the coefficient depends on how the relaxation time changes with energy, and not on its length. The second set of values has scattering in proportion to the density of states, which in doped crystals missed measurements by more, nearly always falling short, and sometimes had the wrong sign.", "The highest power factor is sought among the dopings of 10¹⁷ to 10²¹ per cm³ that give the coefficient the carriers' own sign, and leave the Fermi level within 0.5 eV of the gap.", "Doping only moves the Fermi level in the static crystal's bands, which is crude at 10²¹ per cm³. Phonon drag and polarons are left out, and whether the crystal can be so doped or so heated isn't calculated.", "The remaining notes are on the crystal's structure and ground state.", "The gap in r²SCAN is typically 20 to 30% too narrow, by our tests."], "structure": {"cell": {"a": 5.73, "b": 8.087, "c": 5.721}, "sites": [["Sr", "4c", 0.0268, 0.25, 0.4944], ["Sn", "4a", 0, 0, 0], ["O", "4c", 0.4865, 0.25, 0.5673], ["O", "8d", 0.2178, 0.5354, 0.7174]], "relaxed_in": "r²SCAN", "starting_structure": "a measured one from the Crystallography Open Database"}, "values": {"net_doping_per_cm3": [1e+18, 1e+19, 1e+20, 1e+21], "seebeck_coefficient_microvolt_per_K": {"300 K": [-362, -177, -51, null], "600 K": [-453, -259, -96, null], "900 K": [-506, -310, -134, null]}, "seebeck_coefficient_with_scattering_by_density_of_states_microvolt_per_K": {"300 K": [-318, null, -32, null], "600 K": [-406, -215, -65, null], "900 K": [-458, -264, -95, null]}, "seebeck_coefficient_by_axis_microvolt_per_K": {"a": {"300 K": [null, -176, null, null], "600 K": [-452, -258, -96, null], "900 K": [-506, -310, -133, null]}, "b": {"300 K": [null, null, null, null], "600 K": [null, null, null, null], "900 K": [null, null, -134, null]}, "c": {"300 K": [null, null, null, null], "600 K": [null, null, null, null], "900 K": [-507, -311, -134, null]}}, "conductivity_over_relaxation_time_1e18_per_ohm_m_s": {"300 K": [0.077, null, null, null], "600 K": [null, null, null, null], "900 K": [null, null, 7.1, null]}, "conductivity_over_relaxation_time_by_axis_1e18_per_ohm_m_s": {"a": {"300 K": [null, 0.84, null, null], "600 K": [0.082, 0.82, 7.9, null], "900 K": [0.08, 0.8, 7.7, null]}, "b": {"300 K": [0.076, null, null, null], "600 K": [null, null, null, null], "900 K": [null, null, 7.0, null]}, "c": {"300 K": [null, null, null, null], "600 K": [null, null, null, null], "900 K": [0.069, 0.69, 6.7, null]}}, "fermi_level_above_the_conduction_band_bottom_eV": {"300 K": [-0.04, 0.03, 0.21, null], "600 K": [-0.14, -0.01, 0.2, null], "900 K": [-0.26, -0.08, 0.18, null]}, "conductivity_mass_in_electron_masses": {"300 K": [0.37, null, null, null], "600 K": [null, null, null, null], "900 K": [null, null, 0.4, null]}, "seebeck_mass_in_electron_masses": {"300 K": [0.36, 0.36, 0.37, null], "600 K": [0.36, 0.37, 0.37, null], "900 K": [0.37, 0.37, 0.37, null]}, "highest_power_factor_over_relaxation_time_1e10_W_per_m_K2_s": {"300 K": null, "600 K": null, "900 K": null}, "doping_at_that_power_factor_per_cm3": {"300 K": null, "600 K": null, "900 K": null}, "seebeck_coefficient_at_that_power_factor_microvolt_per_K": {"300 K": null, "600 K": null, "900 K": null}, "gap_of_these_bands_eV": 2.63}, "ground_state": {"method": "r²SCAN", "program": "dft", "energy_above_hull_meV_per_atom": 0, "magnetic_order": "none"}, "notes_on_the_results": {"notes": ["The bands have a gap of 2.63 eV, against a gap of 2.62 eV without spin–orbit coupling.", "Within 0.3 eV of their bottom, the conduction bands have minima at Γ (one valley).", "The sums count the calculated bands' states within 1.2 eV of the band edges, with BoltzTraP2's limit on the Fermi function's argument (fd._FD_XMAX) set to 60. For the second set, our script finds the mean squared velocity at each energy in bins of 0.005 meV, on up to eight randomly shifted k-meshes.", "BoltzTraP2 interpolated the bands from 428 k-points that symmetry leaves distinct, and misses further points near the edges by about 1 meV. The crystal's lattice planes lie up to 8.1 Å apart, so each k-point near a band edge was put on a line of 12 across the zone, at right angles to those planes. As a check, the sums were repeated with lines of half as many, and with a Fourier series that is smoother from one line to the next, each time with other random shifts. That changes the given tables of Seebeck coefficients and conductivities by 5% or less, with a coefficient's size taken as at least 86 μV/K and at most 500. Any that it changes by over 5%, or doesn't give, is null, as is an axis's coefficient wherever its conductivity is. So is any mass or power factor that rests on one, or itself changes by over 10%, or whose best doping isn't settled.", "A Seebeck coefficient is also null where the Fermi level would lie over 0.5 eV beyond the gap, which wasn't calculated."]}, "run_times": {"this_property": ["r²SCAN+SOC single point with band energies, 5 runs (20 atoms, 36 k-points): from 23 s (bands at 29 k-points) to 2.5 min (bands at 139 k-points) on 16 vCPUs, summing to 6.7 min.", "BoltzTraP2, band interpolation and Boltzmann transport, 3 runs (20 atoms, 19 bands): from 24 s (428 irreducible k-points) to 35 s (268 irreducible k-points) on 4 vCPUs (AMD EPYC), summing to 84 s.", "BoltzTraP2, band interpolation and search for valleys (20 atoms, 19 bands, 156 irreducible k-points): 2 s on 4 vCPUs (AMD EPYC).", "Together these used 1.9 vCPU-hours."]}}